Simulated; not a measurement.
{"formula": "CaSO4", "space_group": "Pnma", "property": "spin–orbit splittings at the band edges", "method": {"name": "r²SCAN with spin–orbit coupling", "program": "dft", "known_error": "In our tests on 11 semiconductors with no atom heavier than tellurium, r²SCAN's split-off energies were typically 5% under the measured ones (in Carrier and Wei, arXiv:cond-mat/0403409), while its gaps are usually too narrow, and its spin splittings have had only one test against measurement (Sakano et al., arXiv:1205.3005)."}, "notes": ["The bands, and so the gap, were made self-consistent with spin–orbit coupling, with no atom moved.", "The crystal has an inversion, which with time reversal keeps every level twofold, so no band's spins are split.", "Coordinates of k are in the reciprocal axes of the conventional cell.", "The remaining notes are on the crystal's structure and ground state.", "A crystal with this formula and space group has been made, but this one began from another, predicted structure, and needn't have the same arrangement of atoms.", "The gap in r²SCAN is typically 20 to 30% too narrow, by our tests."], "caution": "The crystal's structure or ground state is in some doubt; see the notes after the results.", "structure": {"cell": {"a": 7.811, "b": 5.299, "c": 6.825}, "sites": [["Ca", "4c", 0.1923, 0.25, 0.1784], ["S", "4c", 0.0531, 0.25, 0.6772], ["O", "4c", 0.1992, 0.25, 0.5401], ["O", "4c", 0.3885, 0.25, 0.9251], ["O", "8d", 0.0638, 0.0208, 0.8029]], "relaxed_in": "r²SCAN", "starting_structure": "a calculated one from the Alexandria database"}, "values": {"r²SCAN_gap_without_the_coupling_eV": 6.97, "r²SCAN_gap_with_the_coupling_eV": 6.97, "valence_top_at": "near k = (0, 0, 0.17)", "conduction_bottom_at": "Γ", "valence_spin_splitting_meV": 0, "valence_spin_splitting_coefficient_α_eV_Å": 0, "conduction_spin_splitting_meV": 0, "conduction_spin_splitting_coefficient_α_eV_Å": 0}, "ground_state": {"method": "r²SCAN", "program": "dft", "energy_above_hull_meV_per_atom": 44, "magnetic_order": "none"}, "notes_on_the_results": {"notes": ["Without the coupling, neither edge is a threefold level that lies clear of the other bands, so no split-off energy is given.", "The remaining notes are on the crystal's structure and ground state.", "The crystal's relaxation moved far from the starting structure.", "The crystal lies 44 meV per atom above another structure of this formula, a measured one (COD 9017811) in space group Cmcm."]}, "run_times": {"this_property": ["r²SCAN+SOC single point with band energies (24 atoms, 36 k-points, with a search for the band edges over many further k-points): 18 s on 16 vCPUs (Intel Xeon)."]}}